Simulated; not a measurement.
{"formula": "YPd2GeSi", "space_group": "P4/nmm", "property": "electric field gradients and quadrupole couplings", "method": {"name": "r²SCAN", "program": "our DFT code", "known_error": "In our tests on 74 crystals, 83 quadrupole couplings of various elements lay typically 10% from the measured ones, and within 25% four times in five, though small ones can be far off."}, "notes": ["The gradients are for atoms at rest. Vzz is the tensor's principal value of largest size. A coupling is the size of eQVzz/h, for the isotope's tabulated quadrupole moment Q (Stone, IAEA, INDC(NDS)-0833, 2021). A site's number counts its element's sites in the structure's order."], "caution": "Some of these results are doubtful; see the notes after them.", "values": {"sites": {"Y": {"Vzz_1e21_V_per_m2": 3.57, "asymmetry": 0.0}, "Pd1": {"Vzz_1e21_V_per_m2": 0.45, "asymmetry": 0.0, "isotope": "105Pd", "quadrupole_coupling_size_MHz": 7.13, "highest_NQR_line_MHz": 2.14}, "Pd2": {"Vzz_1e21_V_per_m2": -1.01, "asymmetry": 0.0, "isotope": "105Pd", "quadrupole_coupling_size_MHz": 16.1, "highest_NQR_line_MHz": 4.83}, "Ge": {"Vzz_1e21_V_per_m2": -8.44, "asymmetry": 0.0, "Vzz_axis": "along c", "isotope": "73Ge", "quadrupole_coupling_size_MHz": 40.0, "highest_NQR_line_MHz": 6.67}, "Si": {"Vzz_1e21_V_per_m2": -0.53, "asymmetry": 0.0}}}, "structure": {"origin_choice": 2, "cell": {"a": 4.161, "c": 10.236}, "sites": [["Y", "2c", 0.25, 0.25, 0.2452], ["Pd", "2a", 0.75, 0.25, 0], ["Pd", "2c", 0.25, 0.25, 0.6423], ["Ge", "2b", 0.75, 0.25, 0.5], ["Si", "2c", 0.25, 0.25, 0.872]], "relaxed_in": "r²SCAN", "starting_structure": "a calculated one from the Open Quantum Materials Database"}, "ground_state": {"method": "r²SCAN", "program": "our DFT code", "energy_above_hull_meV_per_atom": 44, "magnetic_order": "none"}, "notes_on_the_results": {"notes": ["By Löwdin's projections, Ge's p orbital along the axis of Vzz holds 1.12 electrons, and the two across it 0.89 each on average. These counts move charge from anions to cations, so they compare only between sites with like neighbours, and to about 0.03 electron. In our tests such counts followed large changes of a gradient, but not always those of about 10%.", "The gradient at Pd1 and Pd2 is what is left of large parts that cancel. In our repeats of gradients over 0.3 × 10²¹ V/m² that passed our other checks, our DFT code's and VASP's sizes differed by over a quarter at 3 of 36 sites of Pd and 12 of 55 of Pt.", "At Y, Pd1, Pd2 and Si, a coarser mesh of k-points may change the gradient by up to a quarter, or by 0.04 × 10²¹ V/m² where it is small.", "The remaining notes are on the crystal's structure and ground state.", "The crystal lies 44 meV per atom above another structure of this formula, one built by analogy with a form of CePd₂GeSi, in space group I4mm."]}, "run_times": {"this_property": ["Our DFT code, r²SCAN single point with electric field gradients (10 atoms, 2,250 k-points): 14 s on 16 vCPUs (AMD EPYC).", "Our DFT code, r²SCAN single point with electric field gradients (10 atoms, 1,024 k-points): 36 s on 4 vCPUs (Intel Xeon).", "Our DFT code, r²SCAN single point (10 atoms, 486 k-points): 36 s on 4 vCPUs (Intel Xeon).", "Together these used 8.5 vCPU-minutes."]}}